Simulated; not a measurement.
{"formula": "Fe3B", "space_group": "I-4", "property": "magnetic moments under pressure", "method": {"name": "r²SCAN, from cells of slightly less and more volume with the shape and atoms relaxed, at 0 K", "program": "dft", "known_error": "In our tests of r²SCAN on three strongly magnetic metals, the net moment's fall with pressure was within 12% of the measured one in two of them, but three times too small in YFe₂, and in 29 crystals whose d ln m/d ln V was 1 or more, another meta-GGA found no magnetic order in half, and typically differed by a factor of two in the rest."}, "notes": ["The remaining notes are on the crystal's structure and ground state.", "A real form can lie above another if it is made at high pressure or temperature. DFT can also misrank two forms, as r²SCAN puts rutile above anatase, and hcp Co above bcc.", "r²SCAN puts the magnetic metals Cr, Fe and Co too low in energy beside many of their compounds, so one that has been made can seem unstable, most of all where that element is among its competing phases.", "r²SCAN can give a metal moments that are too large, or that the real one lacks, and can choose the wrong order."], "caution": "Some of these results are doubtful; see the notes after them.", "values": {"log_moment_slope_with_log_volume": 0.8, "hydrostatic_bulk_modulus_GPa": 203}, "structure": {"cell": {"a": 8.605, "c": 4.268}, "sites": [["Fe", "8g", 0.0212, 0.1387, 0.2357], ["Fe", "8g", 0.0861, 0.6039, 1.0018], ["Fe", "8g", 0.1829, 0.7151, 0.511], ["B", "8g", 0.0346, 0.2069, 0.7329]], "relaxed_in": "r²SCAN", "starting_structure": "a calculated one from the Materials Project"}, "ground_state": {"method": "r²SCAN", "program": "dft", "energy_above_hull_meV_per_atom": 38, "magnetic_order": "ferromagnetic"}, "notes_on_the_results": {"notes": ["With 2% less and more volume (steps of 0.02 in ln V), and the shape and atoms relaxed, in the same magnetic order, the pressure changes by +4.18 and −3.93 GPa, which is a bulk modulus of 203 GPa. Each 1% of volume changes a by 0.34% and c by 0.33%.", "The integral of the spin density's size, which is 2.10 μB per atom, changes by −1.69% when squeezed and by +1.52% when stretched, so d ln m/d ln V is 0.80. The net moment changes by −0.117 and +0.100 μB per formula unit.", "Its elastic constants give a hydrostatic bulk modulus of 190 GPa instead, so the modulus and any slopes are rough.", "The remaining notes are on the crystal's structure and ground state.", "Another structure of this formula, one from the Materials Project in space group Pnma, lies 16 meV per atom below the crystal."]}, "run_times": {"this_property": ["r²SCAN relaxation in a fixed cell, 5 runs (16 atoms, 648 k-points, spin-polarised): from 2.0 min (3 steps) to 8.7 min (5 steps) on 16 vCPUs (AMD EPYC), summing to 22 min."]}}